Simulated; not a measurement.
{"formula": "Al2SeO6", "space_group": "Pnnm", "property": "elastic stiffness", "method": {"name": "r²SCAN, from the stresses under strains of about 1% with the atoms relaxed, at 0 K", "program": "dft", "known_error": "In our tests of r²SCAN on semiconductors and insulators without moments, the bulk modulus was typically 6% from the measured one (167 crystals), and the shear modulus 4%, mostly too high (57)."}, "notes": ["The constants are the independent ones, in Voigt's notation, with x along a and y in the plane of a and b.", "The first three moduli are a polycrystal's, as Hill's means of Reuss's and Voigt's bounds, and they give the sound speeds and the Debye temperature. The hydrostatic bulk modulus is a single crystal's, in the limit of zero pressure. The minimum conductivity is Cahill's estimate of what vibrations alone would carry in the same solid fully disordered, at high temperature, and isn't the crystal's.", "An elastically stable crystal can still have unstable vibrations.", "The remaining notes are on the crystal's structure and ground state.", "The gap in r²SCAN is typically 20 to 30% too narrow, by our tests."], "structure": {"cell": {"a": 4.474, "b": 4.775, "c": 7.928}, "sites": [["Al", "4e", 0, 0, 0.1912], ["Se", "2c", 0, 0.5, 0], ["O", "4g", 0.1995, 0.1852, 0], ["O", "8h", 0.2257, 0.6632, 0.163]], "relaxed_in": "r²SCAN", "starting_structure": "a calculated one from the Alexandria database"}, "values": {"bulk_modulus_GPa": 178, "shear_modulus_GPa": 119, "young_modulus_GPa": 291, "poisson_ratio": 0.23, "elastically_stable": true, "elastic_constants_GPa": {"C11": 221, "C12": 72.5, "C13": 120, "C22": 445, "C23": 115, "C33": 404, "C44": 138, "C55": 120, "C66": 100}, "density_g_per_cm3": 4.49, "hydrostatic_bulk_modulus_GPa": 168, "bulk_modulus_bounds_GPa": [168, 187], "shear_modulus_bounds_GPa": [114, 123], "universal_anisotropy_index": 0.46, "bulk_over_shear_modulus": 1.5, "young_moduli_along_x_y_z_GPa": [182, 404, 325], "linear_compressibilities_along_x_y_z_per_TPa": [3.5, 1.41, 1.03], "longitudinal_sound_speed_km_per_s": 8.65, "transverse_sound_speed_km_per_s": 5.14, "mean_sound_speed_km_per_s": 5.69, "debye_temperature_K": 802, "minimum_lattice_thermal_conductivity_W_per_m_K": 2.4}, "ground_state": {"method": "r²SCAN", "program": "dft", "energy_above_hull_meV_per_atom": 38, "magnetic_order": "none"}, "run_times": {"this_property": ["r²SCAN relaxation in a fixed cell for the elastic constants, 6 runs (18 atoms, 120 k-points): from 12 s (4 steps) to 16 s (5 steps) on 16 vCPUs (AMD EPYC), summing to 83 s."]}}